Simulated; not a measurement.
{"formula": "Pd5Te", "space_group": "C2/m", "property": "surface energy and work function", "of": {"face": "(2 0 -1)", "terminations": ["Pd2Te, with Pd at 2.00 Å beneath it as cut", "Pd, with Pd at 0.18 Å and Pd at 0.37 Å beneath it as cut"]}, "method": {"name": "r²SCAN on a slab", "program": "dft", "known_error": "In our r²SCAN tests, work functions were 0.2 eV too low on average and up to 0.7 (37 faces of 16 crystals), and five elements' mean surface energies within 21% of measurement; compounds' are untested."}, "notes": ["The surface stress is rough: in our test on one face of a metal, it went from 0.8 to 1.9 N/m with the mesh and the thickness.", "The cut breaks 36.0 Pd–Pd (2.70 to 3.12 Å) and 9.0 Pd–Te (2.59 to 2.74 Å) bonds per nm², for the two new faces together.", "The slab's two sides differ, so its energy and stress are their means, and any pair of numbers is in the order of the terminations.", "The slab is bare and stoichiometric. A learned potential (PET-OMat) chose its cut and starting positions, from which r²SCAN relaxed it, with its middle held. A reconstruction may have been missed, and no other thickness was tried.", "The values leave out spin–orbit coupling."], "caution": "The crystal's structure or ground state is in some doubt; see the notes after the results.", "structure": {"cell": {"a": 9.335, "b": 4.458, "c": 5.48, "beta": 121.8}, "sites": [["Pd", "2a", 0, 0, 0], ["Pd", "4i", 0.3185, 0, 0.6792], ["Pd", "4i", 0.3488, 0, 0.1968], ["Te", "2c", 0, 0, 0.5]], "relaxed_in": "r²SCAN", "starting_structure": "a calculated one from the Alexandria database", "slab": {"atoms": 24, "thickness_A": 17.4, "surface_cell": {"a": 4.46, "b": 5.46, "gamma": 65.9}}}, "values": {"mean_surface_energy_J_per_m2": 1.14, "work_function_eV": [4.67, 4.87], "mean_tensile_surface_stress_averaged_over_directions_N_per_m": 2.1, "outer_atoms_move_out_from_slab_middle_A": [{"Pd": -0.09, "Te": 0.07}, {"Pd": -0.07}]}, "ground_state": {"method": "r²SCAN", "program": "dft", "energy_above_hull_meV_per_atom": 21, "magnetic_order": "none"}, "notes_on_the_results": {"notes": ["The remaining notes are on the crystal's structure and ground state.", "The crystal lies 21 meV per atom above another structure of this formula, one built by analogy with a form of Pd₅As, in space group C2/m too but with its atoms arranged differently."]}, "run_times": {"this_property": ["The learned potential PET-OMat, first guess at the structure, which DFT may not use (6 atoms): 8 s on 4 vCPUs (AMD EPYC).", "The learned potential PET-OMat, screening and relaxations of candidate slabs, 4 runs (at most 112 atoms): from 39 s (1 face) to 4.5 min (15 faces) on 16 vCPUs, summing to 6.8 min.", "r²SCAN relaxation in a fixed cell, 4 runs (cell with vacuum, 4 steps): from 54 s (18 atoms, 81 k-points) to 2.4 min (36 atoms, 35 k-points) on 16 vCPUs (Intel Xeon), summing to 5.9 min.", "r²SCAN single point, 8 runs: from 26 s (6 atoms, 2,100 k-points) to 3.5 min (36 atoms, 77 k-points, cell with vacuum) on 16 vCPUs, summing to 9.3 min.", "Together these used 5.9 vCPU-hours.", "These runs were for 4 cuts of its faces together."]}}